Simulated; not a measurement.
{"formula": "Cu4I2BrCl", "space_group": "I-42m", "property": "spin–orbit splittings at the band edges", "method": {"name": "r²SCAN with spin–orbit coupling", "program": "dft", "known_error": "In our tests on 11 semiconductors with no atom heavier than tellurium, r²SCAN's split-off energies were typically 5% under the measured ones (in Carrier and Wei, arXiv:cond-mat/0403409), while its gaps are usually too narrow, and its spin splittings have had only one test against measurement (Sakano et al., arXiv:1205.3005)."}, "notes": ["The bands, and so the gap, were made self-consistent with spin–orbit coupling, with no atom moved.", "The remaining notes are on the crystal's structure and ground state.", "r²SCAN binds monovalent Cu in halides too weakly against divalent Cu and the metal, by 0.3 to 0.5 eV for each Cu atom in our tests against measurement. So it makes the real CuCl, CuBr and CuI unstable, and halides with less Cu too stable.", "r²SCAN puts Cu's and Ag's filled d levels too high, so such a compound's gap is typically 1 to 2 eV too narrow, and can close."], "caution": "Some of these results are doubtful; see the notes after them.", "structure": {"cell": {"a": 5.826, "c": 11.335}, "sites": [["Cu", "8i", 0.2398, 0.2398, 0.3865], ["I", "4d", 0, 0.5, 0.25], ["Br", "2a", 0, 0, 0], ["Cl", "2b", 0, 0, 0.5]], "relaxed_in": "r²SCAN", "starting_structure": "a calculated one from the Alexandria database"}, "values": {"r²SCAN_gap_without_the_coupling_eV": 1.19, "r²SCAN_gap_with_the_coupling_eV": 1.11, "valence_top_at": "Γ", "conduction_bottom_at": "Γ", "valence_split_off_energy_eV": 0.18, "valence_spin_splitting_meV": 0, "valence_spin_splitting_coefficient_α_eV_Å": 0.07, "conduction_spin_splitting_meV": 0, "conduction_spin_splitting_coefficient_α_eV_Å": "under 0.05"}, "ground_state": {"method": "r²SCAN", "program": "dft", "energy_above_hull_meV_per_atom": 53, "magnetic_order": "none"}, "notes_on_the_results": {"notes": ["r²SCAN's gap with the coupling, 1.11 eV, is well under HSE06's with spin–orbit coupling, 2.18, which can make the spin splittings many times too large.", "Without the coupling, the valence edge at Γ has three levels within 41 meV. With it, the second pair of levels there lies 51 meV lower than the first, and the third 211 meV lower. That fits one threefold level which the crystal field has split, with a split-off energy of 182 meV, though the levels' orbitals weren't examined.", "Without the coupling, the conduction edge isn't a threefold level that lies clear of the other bands, so it gets no split-off energy.", "Spins at the valence edge: the band's two branches lie within 1 meV of each other. Near Γ they part by 2αk, with a linear coefficient α of 0.07 eV Å across [0 0 1] and next to nothing along it. The two branches carry next to no spin.", "Spins at the conduction edge: the band's two branches lie within 1 meV of each other. Near Γ they have no splitting that is linear in k, or one with a coefficient under 0.05 eV Å."]}, "run_times": {"this_property": ["r²SCAN+SOC single point with band energies (8 atoms, 75 k-points, with a search for the band edges over many further k-points): 35 s on 16 vCPUs (Intel Xeon)."]}}